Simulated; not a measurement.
{"material": "amorphous SiO₂/largely crystalline HfO₂ with an oxide layer of 50% Eu and 50% Zr", "family": "dipole layers between amorphous silica and largely crystalline hafnia", "design": {"dopant": "Zr", "codopant": "Eu", "share": 50}, "added_cations_1e14_per_cm2": {"Eu": 3.63, "Zr": 3.63}, "method": "Learned potentials made this structure. NEP89 quenched the two films, and PET-MAD relaxed them, and then, with every mass set to 25 u, melted the middle of the stack at 5000 K, held it at 3200 K for 4.5 ps, cooled it to 1400 K in 9 ps and then to 100 K, and relaxed it. r²SCAN in VASP at 420 eV (PAW, Γ point, dipole correction) then relaxed it for up to 12 steps, towards 0.12 eV/Å. Atoms tagged 0 stayed where the potentials put them, and those tagged 2 moved as one body. A threshold shift is the vacuum step of a blank, which is the same stack with a layer of HfO₂, less this stack's. The learned potential is poor for open 4f shells, so it melted Y in place of Eu, and only the DFT relaxation tells the two apart. There Eu is trivalent, with its 4f electrons held in the core, so their levels are left out of the gap. Our DFT code has no PAW file of Eu, Gd or Yb with 4f in the core, so VASP calculated these cells. The undoped ones are our DFT code's.", "check_against_measurements": "This method missed its check: for six elements, differences between mean shifts were 0.32 V off, where 0.25 was allowed and predicting no change gives 0.44. That supports a large change's direction, and not its size. The other quantities are unchecked. No measured shift was compared for Eu. No measured shift was compared for Zr.", "limits": "There is no silicon channel, gate metal or fixed charge, and the layer was put at the interface by hand. The potentials have no explicit long-range electrostatics. PET-MAD's energies favour large dipoles more than r²SCAN's do, so it probably exaggerates differences between layers. The slab's free faces can set its gap. The melt's height is fixed by an assumed volume for each oxide, which the added thickness mostly repeats.", "note": "This is one small glass. Its step scatters from glass to glass by 0.6 to 1.2 V, depending on the layer, so only the mean of many is a prediction. A state's shares are of its weight inside VASP's PAW spheres, and another division would give other shares.", "zero_of_the_shifts": "The blank only adds HfO₂ to HfO₂, which should shift nothing, yet its vacuum step lies 0.26 ± 0.05 V from that of the stack with no layer, for an unknown cause. So the zero of these shifts is unsure by about that much, and those from the blank were mostly more negative than the measured ones.", "threshold_shift_of_all_cells_V": {"mean": -0.274, "standard_error": 0.07, "cells": 127, "mean_from_the_stack_with_no_layer": -0.013}, "left_out_of_the_mean_because": "the gap was under 0.2 eV", "r2SCAN": {"vacuum_step_hafnia_less_silica_eV": -3.138, "slab_gap_eV": 0.04, "highest_filled_state_shares": {"O": 0.99, "Si": 0.01, "Hf": 0.0, "Zr": 0.0, "Eu": 0.0}, "lowest_empty_state_shares": {"O": 0.15, "Si": 0.02, "Hf": 0.12, "Zr": 0.61, "Eu": 0.1}, "threshold_shift_V": 1.316, "largest_force_left_eV_per_angstrom": 0.324, "dopants": {"Eu": {"effective_coordination_number": 5.76, "oxygen_bond_angstrom": 2.329, "share_of_its_oxygens_on_Si": 0.32, "share_of_its_oxygens_on_Hf": 0.53}, "Zr": {"effective_coordination_number": 5.17, "oxygen_bond_angstrom": 2.085, "share_of_its_oxygens_on_Si": 0.26, "share_of_its_oxygens_on_Hf": 0.68}}, "Si_O_Si_bridges": 43, "oxygens_on_one_Si": 10, "O_O_bonds": 0}, "structure_from_the_learned_potentials": {"cell_angstrom": [10.5, 10.5, 29.0], "elements": "O O Si O O O O O O Si Si Si Si O O Si O Si O O O Si Si O O Si O O Si O O O O Si O Si Si O O Si O O O O O O O O Si O O O Si O O O O Si Si Si Si O Si Si O O O O O Si O O Hf O O Hf O Hf Hf O O O Hf Hf O O Hf O Hf O Hf O O O Hf O Hf O O O O O Hf O O O O O O O O O O O O O O O O Hf O O Hf Hf O O O Hf O O Hf Hf O O O Hf O O Hf Hf O Hf Hf Hf O O O O Zr Eu O Eu O Zr Eu O O Eu Zr Zr O O O O O O", "tags": "1100100101001000111011101110101010011110011010010110010101100001001110102121212121212111222222121111122122221112111121111112112222112222122121221111111111111111111111", "positions_angstrom": [[9.923, 0.821, 12.014], [4.26, 8.638, 9.709], [0.344, 5.976, 6.074], [9.718, 9.804, 5.263], [2.447, 4.071, 11.844], [4.152, 6.838, 7.761], [7.251, 0.693, 5.147], [10.472, 6.861, 10.314], [0.529, 8.757, 7.382], [6.993, 8.899, 10.879], [0.458, 9.596, 8.754], [3.5, 6.407, 6.334], [9.568, 4.896, 12.856], [6.832, 5.11, 6.624], [0.654, 3.058, 7.806], [5.507, 4.121, 6.493], [6.838, 10.05, 9.709], [9.617, 9.791, 11.462], [8.276, 5.516, 9.091], [6.113, 8.684, 7.767], [1.661, 2.227, 10.19], [4.698, 2.961, 16.236], [8.862, 6.399, 10.304], [4.323, 5.068, 5.877], [0.281, 8.799, 12.031], [1.132, 7.9, 10.924], [8.686, 5.537, 11.679], [5.189, 3.599, 8.001], [0.472, 2.094, 9.092], [5.562, 2.706, 5.621], [9.926, 3.306, 12.417], [8.28, 10.356, 7.35], [2.664, 7.504, 11.456], [6.818, 10.139, 8.034], [4.544, 0.043, 5.231], [2.581, 2.525, 11.463], [1.968, 4.859, 13.188], [3.504, 9.82, 12.064], [9.675, 9.667, 9.834], [5.759, 1.071, 5.784], [3.595, 9.379, 7.381], [5.626, 8.399, 11.706], [4.096, 1.9, 11.369], [9.48, 6.137, 7.004], [3.71, 4.211, 16.082], [8.721, 3.647, 7.355], [3.735, 7.748, 5.372], [1.559, 8.902, 9.709], [0.486, 8.895, 5.747], [9.557, 2.336, 9.94], [7.794, 7.612, 10.336], [1.92, 6.02, 6.552], [4.563, 8.34, 8.185], [7.599, 2.216, 12.078], [1.916, 9.595, 5.303], [0.529, 5.637, 12.901], [0.292, 7.362, 5.178], [4.002, 8.51, 11.265], [3.837, 0.795, 12.576], [8.717, 0.44, 5.879], [3.476, 9.358, 5.753], [0.119, 4.393, 5.596], [10.071, 3.192, 6.59], [9.11, 2.188, 11.497], [9.642, 1.796, 5.877], [0.574, 0.648, 8.378], [3.12, 5.771, 13.785], [2.306, 1.522, 12.846], [8.743, 4.751, 14.231], [8.234, 5.179, 7.491], [8.077, 9.527, 11.964], [5.866, 0.78, 7.38], [6.678, 5.916, 22.326], [10.113, 5.65, 20.153], [4.93, 7.03, 22.035], [8.516, 4.845, 16.265], [6.677, 4.543, 23.798], [5.037, 4.479, 19.698], [1.431, 3.253, 23.426], [3.158, 8.433, 19.907], [3.18, 4.544, 23.797], [6.782, 0.433, 20.083], [8.43, 8.503, 23.422], [4.926, 10.057, 16.384], [1.432, 9.758, 21.839], [1.613, 3.053, 17.899], [6.66, 7.345, 17.735], [10.141, 3.186, 19.534], [3.178, 5.916, 22.324], [3.179, 9.793, 23.798], [10.18, 0.67, 22.322], [10.179, 4.546, 23.799], [3.18, 2.103, 23.853], [6.68, 7.353, 23.851], [1.348, 9.592, 19.771], [1.431, 4.507, 21.842], [10.107, 6.914, 18.46], [6.668, 8.422, 19.576], [5.869, 3.23, 15.11], [5.18, 3.054, 17.84], [10.104, 3.312, 16.134], [8.428, 4.508, 21.843], [8.43, 3.252, 23.426], [4.691, 8.475, 17.844], [10.18, 2.104, 23.85], [3.179, 7.352, 23.849], [4.93, 1.781, 22.036], [10.18, 7.356, 23.85], [6.673, 3.1, 19.849], [8.266, 5.827, 18.272], [1.427, 5.716, 18.395], [8.428, 9.757, 21.838], [3.82, 1.581, 16.315], [10.195, 0.358, 20.189], [6.489, 8.706, 16.113], [3.168, 0.454, 20.177], [8.429, 7.032, 22.035], [3.276, 3.185, 19.819], [6.676, 5.583, 20.273], [6.787, 1.689, 18.369], [10.139, 8.355, 19.941], [3.238, 5.665, 20.157], [8.329, 4.366, 19.73], [6.679, 0.667, 22.326], [2.913, 6.695, 16.465], [4.951, 0.447, 18.302], [10.179, 9.796, 23.792], [1.431, 8.503, 23.422], [4.929, 9.754, 21.841], [1.431, 1.784, 22.035], [8.518, 9.625, 19.682], [1.431, 4.246, 19.755], [4.93, 4.505, 21.84], [6.68, 2.103, 23.852], [6.68, 9.794, 23.797], [4.93, 8.5, 23.424], [5.012, 5.971, 18.253], [8.429, 1.784, 22.034], [3.179, 0.667, 22.326], [3.184, 6.973, 18.452], [1.429, 7.033, 22.034], [4.934, 9.491, 19.763], [10.179, 5.918, 22.326], [4.93, 3.252, 23.424], [8.591, 8.373, 17.869], [8.528, 1.123, 14.499], [6.777, 5.953, 16.146], [8.582, 0.572, 18.065], [3.163, 1.691, 18.482], [4.567, 6.03, 15.327], [3.182, 9.551, 15.56], [0.19, 1.969, 14.274], [10.297, 8.828, 15.47], [6.802, 1.818, 13.957], [8.48, 9.894, 16.033], [1.299, 8.28, 18.037], [5.061, 0.775, 13.639], [1.525, 4.818, 16.274], [10.19, 2.084, 17.73], [1.344, 9.509, 16.351], [8.185, 3.214, 17.756], [1.569, 0.38, 18.16], [0.256, 0.794, 16.106], [10.093, 6.005, 16.529], [6.515, 0.903, 16.253], [1.493, 3.755, 14.303]]}, "structure_after_r2SCAN": {"cell_angstrom": [10.5, 10.5, 29.0], "elements": "O O Si O O O O O O Si Si Si Si O O Si O Si O O O Si Si O O Si O O Si O O O O Si O Si Si O O Si O O O O O O O O Si O O O Si O O O O Si Si Si Si O Si Si O O O O O Si O O Hf O O Hf O Hf Hf O O O Hf Hf O O Hf O Hf O Hf O O O Hf O Hf O O O O O Hf O O O O O O O O O O O O O O O O Hf O O Hf Hf O O O Hf O O Hf Hf O O O Hf O O Hf Hf O Hf Hf Hf O O O O Zr Eu O Eu O Zr Eu O O Eu Zr Zr O O O O O O", "tags": "1100100101001000111011101110101010011110011010010110010101100001001110102121212121212111222222121111122122221112111121111112112222112222122121221111111111111111111111", "positions_angstrom": [[10.088, 0.801, 11.98], [4.285, 8.706, 9.704], [0.344, 5.976, 6.074], [9.718, 9.804, 5.263], [2.814, 4.077, 11.772], [4.152, 6.838, 7.761], [7.251, 0.693, 5.147], [10.597, 6.835, 10.243], [0.529, 8.757, 7.382], [7.085, 8.87, 10.866], [0.458, 9.596, 8.754], [3.5, 6.407, 6.334], [9.878, 4.928, 12.827], [6.832, 5.11, 6.624], [0.654, 3.058, 7.806], [5.507, 4.121, 6.493], [6.886, 10.017, 9.709], [9.686, 9.78, 11.453], [8.342, 5.499, 9.104], [6.113, 8.684, 7.767], [1.791, 2.258, 10.14], [5.114, 3.102, 16.276], [8.986, 6.372, 10.284], [4.323, 5.068, 5.877], [0.319, 8.743, 12.008], [1.212, 7.888, 10.89], [8.919, 5.528, 11.69], [5.189, 3.599, 8.001], [0.563, 2.1, 9.078], [5.562, 2.706, 5.621], [10.169, 3.311, 12.439], [8.28, 10.356, 7.35], [2.743, 7.519, 11.441], [6.818, 10.139, 8.034], [4.544, 0.043, 5.231], [2.839, 2.536, 11.312], [2.313, 4.885, 13.094], [3.697, 9.802, 12.136], [9.691, 9.647, 9.829], [5.759, 1.071, 5.784], [3.595, 9.379, 7.381], [5.719, 8.311, 11.66], [4.298, 1.804, 11.173], [9.48, 6.137, 7.004], [4.149, 4.37, 16.123], [8.721, 3.647, 7.355], [3.735, 7.748, 5.372], [1.595, 8.942, 9.706], [0.486, 8.895, 5.747], [9.691, 2.382, 9.964], [7.935, 7.594, 10.383], [1.92, 6.02, 6.552], [4.563, 8.34, 8.185], [7.814, 2.263, 12.113], [1.916, 9.595, 5.303], [0.861, 5.628, 12.78], [0.292, 7.362, 5.178], [4.094, 8.5, 11.257], [4.082, 0.821, 12.491], [8.717, 0.44, 5.879], [3.476, 9.358, 5.753], [0.119, 4.393, 5.596], [10.071, 3.192, 6.59], [9.311, 2.21, 11.521], [9.642, 1.796, 5.877], [0.574, 0.648, 8.378], [3.416, 5.823, 13.772], [2.564, 1.578, 12.755], [9.168, 4.906, 14.274], [8.234, 5.179, 7.491], [8.141, 9.553, 11.965], [5.866, 0.78, 7.38], [7.138, 6.069, 22.311], [10.577, 5.803, 20.173], [5.389, 7.183, 22.02], [8.964, 4.978, 16.29], [7.137, 4.696, 23.783], [5.48, 4.618, 19.713], [1.891, 3.406, 23.411], [3.589, 8.561, 19.95], [3.64, 4.697, 23.782], [7.229, 0.583, 20.122], [8.89, 8.656, 23.407], [5.363, 10.166, 16.462], [1.892, 9.911, 21.824], [2.038, 3.149, 17.971], [7.1, 7.442, 17.798], [10.57, 3.359, 19.572], [3.638, 6.069, 22.308], [3.639, 9.946, 23.783], [10.639, 0.823, 22.307], [10.639, 4.699, 23.784], [3.639, 2.256, 23.838], [7.139, 7.506, 23.836], [1.802, 9.714, 19.782], [1.891, 4.66, 21.827], [10.554, 7.047, 18.496], [7.11, 8.588, 19.599], [6.257, 3.331, 15.129], [5.6, 3.19, 17.886], [10.53, 3.45, 16.182], [8.887, 4.661, 21.828], [8.89, 3.405, 23.41], [5.1, 8.619, 17.918], [10.639, 2.257, 23.835], [3.638, 7.505, 23.833], [5.389, 1.934, 22.02], [10.639, 7.508, 23.835], [7.107, 3.25, 19.878], [8.719, 5.951, 18.317], [1.882, 5.835, 18.404], [8.888, 9.91, 21.823], [4.233, 1.723, 16.388], [10.67, 0.514, 20.173], [6.896, 8.8, 16.206], [3.636, 0.598, 20.213], [8.889, 7.185, 22.019], [3.732, 3.342, 19.856], [7.12, 5.737, 20.277], [7.21, 1.826, 18.408], [10.588, 8.507, 19.971], [3.681, 5.815, 20.17], [8.766, 4.496, 19.746], [7.139, 0.82, 22.31], [3.384, 6.859, 16.487], [5.41, 0.583, 18.358], [10.638, 9.949, 23.776], [1.89, 8.656, 23.407], [5.389, 9.907, 21.826], [1.891, 1.937, 22.02], [8.958, 9.759, 19.694], [1.882, 4.379, 19.757], [5.39, 4.658, 21.825], [7.14, 2.256, 23.836], [7.14, 9.947, 23.782], [5.39, 8.653, 23.409], [5.453, 6.117, 18.294], [8.889, 1.936, 22.019], [3.639, 0.82, 22.311], [3.621, 7.111, 18.477], [1.889, 7.186, 22.018], [5.362, 9.627, 19.787], [10.638, 6.071, 22.311], [5.39, 3.404, 23.409], [9.038, 8.482, 17.934], [8.898, 1.172, 14.482], [7.231, 6.075, 16.206], [8.984, 0.703, 18.122], [3.619, 1.838, 18.519], [5.011, 6.196, 15.236], [3.664, 9.674, 15.589], [0.587, 1.962, 14.238], [10.819, 8.926, 15.46], [7.106, 1.829, 13.981], [8.95, 9.984, 16.036], [1.747, 8.38, 18.079], [5.296, 0.918, 13.56], [1.951, 4.97, 16.201], [10.6, 2.222, 17.78], [1.835, 9.606, 16.387], [8.614, 3.336, 17.805], [2.132, 0.439, 18.165], [0.634, 0.872, 16.224], [10.505, 6.161, 16.572], [6.912, 1.023, 16.312], [1.86, 3.801, 14.242]]}, "run_times": ["melt and quench of 2 cells with the learned potential PET-MAD, 64 runs (166 atoms): 3,130 to 5,239 s each on 4 vCPUs (AMD EPYC, Intel Xeon).", "r²SCAN relaxation in VASP, 128 runs (166 atoms): 823 to 12,157 s each on 16 vCPUs (AMD EPYC, Intel Xeon).", "HSE06 single point in VASP, 4 runs (166 atoms): 1,653 to 2,322 s each on 16 vCPUs (AMD EPYC, Intel Xeon)."]}